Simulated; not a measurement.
{"formula": "Bi12GeO20", "space_group": "I23", "property": "the electronic and static permittivities, Born charges and optical vibrations at Γ", "method": {"name": "the dielectric response, starting from the crystal as relaxed in HSE06", "program": "our DFT code", "run_in": "HSE06", "by_quantity": ["birefringence: HSE06, of the electrons alone, at long wavelengths; in size", "refractive index: HSE06, of the electrons alone, at long wavelengths"], "in_general": "Perturbation theory gives the electronic permittivity and, except in most magnets, the Born charges. Where it can't take the ground state's functional, another stands in. Harmonic vibrations give the ions' part. Against measurements, r²SCAN's electronic permittivity was typically 5% off (HSE06's 2%), at worst 31% high or 66% low, and the top frequency 3%. Across 120 crystals, r²SCAN's static permittivity was typically 4% off below 20, and 21% above. Our DFT code gives the electrons' response and force constants. A repeat uses VASP. Our own scripts take slopes where runs give only forces or Berry phases, impose symmetry and sum rules, find the modes, and apply Gonze and Lee's formulas.", "caveats": ["Our DFT code calculated the response to a field and the vibrations at Γ by perturbation theory in HSE06, for the relaxed crystal. The force constants come from a coarser k-mesh than usual, and are corrected by the change that r²SCAN shows between the two. The field's k-mesh was a little too coarse. So the response is corrected by two thirds of the change that r²SCAN shows from that mesh to a converged one, since HSE06's electronic permittivity changed by about that share in our tests."]}, "structure": {"cell": {"a": 10.214}, "sites": [["Bi", "24f", 0.0177, 0.1766, 0.6817], ["Ge", "2a", 0, 0, 0], ["O", "8c", 0.1, 0.1, 0.1], ["O", "8c", 0.306, 0.306, 0.306], ["O", "24f", 0.0133, 0.3658, 0.2558]], "relaxed_in": "HSE06", "starting_structure": "a measured one from the Crystallography Open Database"}, "values": {"electronic_permittivity": 5.26, "static_permittivity": 44.4, "refractive_index": 2.294, "birefringence": 0, "lowest_optical_vibration_at_Γ_in_cm⁻¹": 38, "highest_vibration_at_Γ_without_the_longitudinal_shift_in_cm⁻¹": 719, "highest_vibration_at_Γ_with_the_longitudinal_shift_in_cm⁻¹": 719}, "notes_on_the_results": {"notes": ["Our DFT code calculated the response to a field and the vibrations at Γ by perturbation theory in HSE06, for the relaxed crystal. The force constants come from a coarser k-mesh than usual, and are corrected by the change that r²SCAN shows between the two. The field's k-mesh was a little too coarse. So the response is corrected by two thirds of the change that r²SCAN shows from that mesh to a converged one, since HSE06's electronic permittivity changed by about that share in our tests. Uncorrected, its mean is 5.17.", "Electronic permittivity ε∞, with the ions held: 5.26. Well below the gap and above the vibrations, the mean gives a refractive index of 2.294.", "Born charges in e, as means over directions: Bi +4.25 (principal values +3.35, +4.33 and +5.06), Ge +3.25, O1 −2.62, O2 −2.82 (principal values −3.61, −3.61 and −1.24), O3 −2.70 (principal values −4.12, −2.50 and −1.49).", "Static permittivity, with the ions free and the cell held: 44.4. Of the 39.1 that the ions add to the mean, 11.1 comes from the vibration at 94 cm⁻¹ (kinetic energy 66% Bi, 24% O and 10% Ge), 9.63 from that at 38 cm⁻¹ (90% Bi) and 4.09 from that at 45 cm⁻¹ (91% Bi). The polar vibrations' mean frequency, weighted by what each adds and taken over inverse squares, is 60 cm⁻¹.", "Optical vibrations at Γ, without the longitudinal shift, run from 38 to 719 cm⁻¹, and number 96. The lowest one's kinetic energy is 90% Bi, and the highest one's 100% O. With the field that a long polar wave brings, the polar vibrations reach 697 cm⁻¹ at most, so the highest frequency is still the 719 of one that isn't polar."]}, "run_times": {"this_calculation": ["Our DFT code, HSE06 DFPT Γ-point phonons with their ground state (33 atoms, 2×2×2 k-mesh): 31 min on 32 vCPUs (Intel Xeon).", "Our DFT code, r²SCAN DFPT Γ-point phonons with their ground state, 2 runs (33 atoms): 9.6 min (2×2×2 k-mesh) and 15 min (3×3×3 k-mesh) on 16 vCPUs (Intel Xeon).", "Our DFT code, HSE06 single point (33 atoms, 2×2×2 k-mesh): 76 s on 16 vCPUs (Intel Xeon).", "Our DFT code, HSE06 DFPT permittivity and Born charges with their ground state (33 atoms, 2×2×2 k-mesh): 3.2 min on 32 vCPUs (AMD EPYC).", "Our DFT code, r²SCAN DFPT permittivity and Born charges with their ground state, 2 runs (33 atoms): 48 s (2×2×2 k-mesh) and 6.5 min (3×3×3 k-mesh, 4×4×4 k-mesh for the field's response in a reduced basis) on 16 vCPUs.", "Together these used 27 vCPU-hours."]}}